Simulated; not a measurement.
{"formula": "Sc2OsPt", "space_group": "Fm-3m", "property": "Bader charges", "method": {"name": "r²SCAN, with Bader's analysis of the density", "program": "our DFT code", "known_error": "In our tests on over 100 crystals, our DFT code's and VASP's mean charges of an element differed by 0.01 e in the median, and by about 0.3 e at most, in perchlorates, where our DFT code's match a calculation with all the electrons."}, "notes": ["A Bader charge is not an oxidation state: in a salt it's usually smaller, and in an alloy it also counts how the atoms share the space.", "Our own script averages the atoms' charges, and gives any maximum of the density on a bond between two like atoms of a non-metal or metalloid to those atoms.", "Electrons between the atoms, as in an electride, count as an atom's unless the density has a maximum there.", "The values leave out spin–orbit coupling."], "values": {"mean_charges_e": {"Sc": 1.61, "Os": -1.55, "Pt": -1.67}, "mean_basin_volumes_Å3": {"Sc": 9.6, "Os": 24.3, "Pt": 23.9}}, "structure": {"cell": {"a": 6.462}, "sites": [["Sc", "8c", 0.25, 0.25, 0.25], ["Os", "4a", 0, 0, 0], ["Pt", "4b", 0.5, 0.5, 0.5]], "relaxed_in": "r²SCAN", "starting_structure": "a calculated one from the Materials Project"}, "ground_state": {"method": "r²SCAN", "program": "our DFT code", "energy_above_hull_meV_per_atom": 44, "magnetic_order": "none"}, "notes_on_the_results": {"notes": ["The remaining notes are on the crystal's structure and ground state.", "The crystal lies 44 meV per atom above another structure of this formula, one from Alexandria in space group P4/mmm."]}, "run_times": {"this_property": ["Our DFT code, r²SCAN single point with Bader charges (4 atoms, 15×15×15 k-mesh): 4 s on 4 vCPUs (AMD EPYC)."]}}